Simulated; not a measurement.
{"formula": "Ca2NiN2", "space_group": "I4/mmm", "property": "band gap", "method": {"name": "HSE06, without phonons or spin–orbit coupling", "program": "dft", "known_error": "In our tests on 44 magnetic insulators of 3d metals, HSE06 missed the measured gap, mostly an edge of absorption, by 0.7 eV on average, and was usually too wide."}, "notes": ["Whether the gap is direct is judged in the zone of the magnetic cell, which is twice as large as the crystal's primitive cell and folds its bands.", "HSE06 can open a false gap in a magnetic chalcogenide, pnictide or intermetallic compound of V, Cr, Fe, Co or Ni that is really a metal, or make a real gap far too wide: in one of our tests three times the measured one.", "The remaining notes are on the crystal's structure and ground state.", "r²SCAN can choose the wrong magnetic order, or give one to a crystal that really has none."], "structure": {"cell": {"a": 3.558, "c": 12.084}, "sites": [["Ca", "4e", 0, 0, 0.3473], ["Ni", "2a", 0, 0, 0], ["N", "4e", 0, 0, 0.1444]], "relaxed_in": "r²SCAN", "starting_structure": "a measured one from the Crystallography Open Database"}, "values": {"band_gap_eV": 2.42, "gap_type": "indirect", "least_direct_gap_eV": 2.72}, "ground_state": {"method": "r²SCAN", "program": "dft", "energy_above_hull_meV_per_atom": 0, "band_gap_eV": 0.93, "magnetic_order": "antiferromagnetic"}, "run_times": {"this_property": ["HSE06 single point with band energies (10 atoms, 48 k-points, bands at 6 k-points, spin-polarised): 4.6 min on 16 vCPUs (Intel Xeon)."]}}